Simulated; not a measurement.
{"step": "Al(C2H5)2I* → Al(C2H5)I* + C2H5*", "face": "Al₃Sc(111)", "about": "Part of a network of reactions for the thermal atomic layer deposition of Al3Sc on itself. The slab was cut from the crystal at rev-vdW-DF2's lattice (a = 4.094 Å), and is 7.3 Å thick, with its lowest 50% of atoms held and Al and Sc outermost. In rev-vdW-DF2 it had the lowest surface energy of 9 endings of 5 low-index faces that aren't polar, each in its smallest cell, at chemical potentials midway between those of the film's equilibria with its two neighbouring solids. In rev-vdW-DF2's tests of this slab with Cl, CO and an adatom, a finer k-mesh than the energies' moved an energy of adsorption by up to 0.03 eV (2.3%), a wider cell (where the site was the same) by 0.04 eV (2.8%), and more held layers by 0.11 eV (7.6%), where the percentages are of those energies' mean size.", "method": "Plane-wave PAW DFT in our DFT code. rev-vdW-DF2 made the structures and vibrations, from starts that learned potentials proposed, and r²SCAN+rVV10, optB88-vdW and RPBE are single points on those structures. optB88-vdW is close kin to rev-vdW-DF2, so their agreement shows little, and RPBE has no dispersion, so it binds large fragments too weakly. A star marks what is adsorbed. Each fragment is alone in its cell on a clean face, where a film that grows is crowded and rough. Energies are electronic, with no zero-point energy unless they say so. The slab is Al48Sc16, with its lowest 32 atoms held, in a cell of 1.16 nm² by 25 Å, with a dipole correction. Its k-mesh is 2×2 shifted for structures and 3×3 shifted for energies, which are extrapolated from a Gaussian smearing of 0.2 eV. Each energy had a search for lower electronic states. rev-vdW-DF2's also tested for a magnet, and the other methods have spin only where it found one. Wavenumbers are with the slab held still, so by the reduced mass the stretch of a bond to one of its atoms is too low, by up to about half where that atom is much the lighter. Reactants and products are each at their lowest found, and apart, from runs that aren't among those timed here. Free molecules and solids were relaxed in rev-vdW-DF2 too, in cells and meshes of their own, and each method has one cutoff for them and the slab. Atoms count as bonded within 1.22 times the sum of their covalent radii plus 0.1 Å, and hollows of different stacking aren't told apart.", "search": "The learned potential PET-MAD began 18 scans and 40 guesses with the bonds half made, and refined the lowest, which it also tried at 24 other places. Another learned potential climbed from 32 copies of the lowest tops. DFT tried 3 of the lowest paths, and a lower one may exist. Moves between sites and conformers are taken to be faster than the step. One calculator jumped between all these structures, which is the likely cause of any warning on its trajectory's energy.", "known_errors": ["Against 15 barriers of small molecules on Ru, Rh, Ir and NiAl, derived from measurements (three are those of functionals that match molecular beams, one of them RPBE), the mean absolute error was 0.41 eV (46% of the mean size) in rev-vdW-DF2, 0.50 (55%) in r²SCAN+rVV10, 0.35 (39%) in optB88-vdW and 0.16 (18%) in RPBE. On average rev-vdW-DF2 put the 7 from the gas 0.56 eV (77%) too low, the 5 splittings on the surface 0.29 eV (31%) too low and the 3 recombinations 0.28 eV (22%) too high. In rev-vdW-DF2, 29 differences between them of over 0.2 eV (0.87 on average) were 58% off, and 86% had the right sign. So rev-vdW-DF2 missed our pass mark (0.2 eV and 25%, with differences under 50% off and 85% right in sign). RPBE met it. Trends between faces are barely tested. No measured case had a halogen, a precursor or a large ligand, or was on Mo or a silicide.", "In all 26 whole reactions that were checked against tabulated enthalpies (of metal halides, carbonyls and RuO₄), all four methods put the way from the gaseous precursor to the film too far uphill, by a mean 1.6 to 1.9 eV a molecule (47% to 57% of the mean size). Their spread doesn't show this error, and how it's shared among the steps is unknown.", "A random 162 steps were searched again on PET-MAD alone, about three times as hard and from another seed. In rev-vdW-DF2 its top was over 0.1 eV lower (about 14% of a typical barrier) in 24, and that much higher in 11. Only 10 of the lower ones were converged saddles that lead to the products, and those were at most 0.5 eV lower.", "As a test of the program alone, VASP made r²SCAN+rVV10 single points on the same structures for 1099 steps of smaller fragments without spin. Its barriers differed from our DFT code's by a mean 0.004 eV (0.6% of their mean size), and by at most 0.03."], "outcome": "The top is a saddle that was converged on DFT's forces, with a negative curvature along its mode. DFT relaxations from its two sides gave the structures before and after it. Those could stop at 0.05 eV/Å, so either may be a shelf and no true minimum.", "top_above_the_reactants_eV": {"rev-vdW-DF2": 0.69, "r²SCAN+rVV10": 0.69, "optB88-vdW": 0.7, "RPBE": 0.73, "range": "0.04 eV, 6% of their mean size (0.01 eV without RPBE)"}, "top_above_the_free_molecule_eV": {"rev-vdW-DF2": -1.31, "r²SCAN+rVV10": -1.37, "optB88-vdW": -1.33, "RPBE": 0.05, "range": "1.42 eV, 140% of their mean size (0.06 eV without RPBE)", "signs": "differ, but only by RPBE's"}, "rates": {"about": "By transition-state theory, at kT/h over the highest in free energy of the top and the two sides, with no tunnelling, diffusion or count of equivalent paths. Where two fragments meet, a constant is per site, and is to be multiplied by both coverages. The adsorbate's atoms vibrate harmonically on a rigid slab, with imaginary modes and those under 50 cm⁻¹ raised to that, which understates the entropy of what is loosely bound.", "°C": [200, 300, 400], "forward": {"rev-vdW-DF2_zero_point_change_to_the_top_eV": -0.02, "rev-vdW-DF2_prefactor_over_the_top_at_300_°C_per_s": "1.4e+12", "log10_rate_constant_per_s": {"rev-vdW-DF2": [5.0, 6.2, 7.1], "r²SCAN+rVV10": [5.0, 6.2, 7.1], "optB88-vdW": [4.9, 6.1, 7.0], "RPBE": [4.5, 5.9, 6.8], "range": [0.5, 0.3, 0.3], "range_without_RPBE": [0.1, 0.1, 0.1]}}, "backward": {"rev-vdW-DF2_zero_point_change_to_the_top_eV": -0.02, "rev-vdW-DF2_prefactor_over_the_top_at_300_°C_per_s": "3.5e+12", "log10_rate_constant_per_s": {"rev-vdW-DF2": [6.2, 7.3, 8.1], "r²SCAN+rVV10": [5.4, 6.7, 7.6], "optB88-vdW": [6.6, 7.7, 8.4], "RPBE": [5.1, 6.4, 7.3], "range": [1.5, 1.3, 1.1], "range_without_RPBE": [1.2, 1.0, 0.8]}}, "from_the_gas": {"about": "Of an ideal gas that is trapped at every collision, and then either leaves or takes this step, on 15 sites a nm².", "collisions_per_site_and_s_at_10_Pa": [5500.0, 5000.0, 4600.0], "log10_chance_per_collision": {"rev-vdW-DF2": [0.0, 0.0, 0.0], "r²SCAN+rVV10": [0.0, 0.0, 0.0], "optB88-vdW": [0.0, 0.0, 0.0], "RPBE": [-6.4, -6.2, -6.1], "range": [6.4, 6.2, 6.1], "range_without_RPBE": [0.0, 0.0, 0.0]}}}, "in_rev-vdW-DF2": {"apart": {"Al(C2H5)2I*": "Al to 2 Al and 1 Sc; C to 1 Sc; H to 1 Sc; I to 1 Al and 1 Sc", "Al(C2H5)I*": "Al to 2 Al and 1 Sc; I to 1 Sc", "C2H5*": "C to 1 Al and 1 Sc; C to 1 Sc"}, "along_the_path": {"before": {"eV_against_the_top_on_the_structures_mesh": -0.44, "parting_Al1–C9_Å": 2.01, "bonded": "Al to 2 Al and 1 Sc; I to 1 Sc"}, "top": {"eV_against_the_top_on_the_structures_mesh": 0.0, "parting_Al1–C9_Å": 2.7, "bonded": "Al to 2 Al and 1 Sc; C to 1 Al; I to 1 Sc"}, "after": {"eV_against_the_top_on_the_structures_mesh": -0.59, "parting_Al1–C9_Å": 4.54, "bonded": "Al to 2 Al and 1 Sc; C to 1 Al and 1 Sc; C to 1 Sc; I to 1 Sc"}}, "at_the_top": {"bonds_to_the_slab_Å": {"Al1–Al(s)": [2.58, 2.85], "Al1–Sc(s)": [3.01], "C9–Al(s)": [2.14], "I16–Sc(s)": [3.09]}, "own_bonds_Å": {"Al1–C2": 1.99, "C2–C5": 1.53, "C9–C12": 1.53, "Al1–I16": 2.64}, "bader_charge_e": -1.17, "bader_charges_e": {"Al1": 1.04, "C2": -0.65, "C5": 0.03, "C9": -0.63, "C12": -0.04, "I16": -0.71}, "work_function_eV": {"clean": 4.43, "with_it": 4.08}, "d_band_centre_of_the_bonded_atoms_when_clean_eV": 1.95, "largest_move_of_a_slab_atom_Å": 0.25, "wavenumbers_cm-1": "112i 32 37 55 71 79 89 92 116 152 174 210 236 243 273 306 346 493 564 594 877 900 930 939 978 988 1144 1158 1211 1222 1326 1344 1349 1389 1430 1434 1440 1471 2777 2815 2860 2883 2912 2921 2942 2955 2955 2978", "structure_Å": "Al1 0.00 0.00 2.12; C2 0.42 -1.23 3.63; H3 -0.57 -1.52 4.03; H4 0.89 -0.64 4.43; C5 1.25 -2.47 3.32; H6 1.38 -3.11 4.21; H7 0.75 -3.10 2.55; H8 2.25 -2.22 2.94; C9 2.08 1.71 2.25; H10 1.82 2.78 2.38; H11 1.50 1.22 3.06; C12 3.56 1.47 2.57; H13 3.90 0.46 2.27; H14 3.79 1.57 3.64; H15 4.20 2.24 2.08; I16 -1.69 1.85 2.96; Sc(s) -1.44 1.44 -0.09; Al(s) 1.47 1.51 0.21; Al(s) 0.04 -1.07 -0.22"}}, "notes": ["No barrier was sought between the gas and its adsorbed state."], "run_times": ["a search for a fragment's poses with the learned potential PET-MAD (80 atoms): 629 s on 16 vCPUs (AMD EPYC).", "a search for a step's saddles with the learned potential PET-MAD (80 atoms): 1,277 s on 16 vCPUs (Intel Xeon).", "rev-vdW-DF2 search for a saddle and its ends in our DFT code, with the learned potential PET-MAD choosing the steps, 2 runs (80 atoms): 736 to 766 s each on 16 vCPUs (AMD EPYC, Intel Xeon).", "rev-vdW-DF2 relaxation of a slab in our DFT code (64 atoms): 17 s on 16 vCPUs (AMD EPYC).", "rev-vdW-DF2 single point on a slab in our DFT code, with a search for lower electronic states, 3 runs (64 to 80 atoms): 14 to 148 s each on 16 vCPUs (AMD EPYC).", "r²SCAN+rVV10 single point on a slab in our DFT code, with a search for lower electronic states, 2 runs (64 to 80 atoms): 59 to 257 s each on 16 vCPUs (AMD EPYC, Intel Xeon).", "optB88-vdW single point on a slab in our DFT code, with a search for lower electronic states, 2 runs (64 to 80 atoms): 23 to 30 s each on 16 vCPUs (AMD EPYC).", "RPBE single point on a slab in our DFT code, with a search for lower electronic states, 2 runs (64 to 80 atoms): 12 to 22 s each on 16 vCPUs (AMD EPYC).", "searches for saddles and their ends with a learned potential, and not DFT (80 atoms): 11 s on one shared H100.", "rev-vdW-DF2 force constants of an adsorbate by finite differences in our DFT code, 3 runs (80 atoms): 231 to 674 s each on 16 vCPUs (AMD EPYC)."]}